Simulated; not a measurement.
{"formula": "SrGa4O7", "space_group": "C2/c", "property": "Seebeck coefficient against doping and temperature", "of": {"carriers": "electrons"}, "method": {"name": "Boltzmann equation at a constant relaxation time, on HSE06's bands with spin–orbit coupling, as our own script fitted them to its levels and r²SCAN's", "program": "The DFT code and BoltzTraP2 26.3.1"}, "notes": ["BoltzTraP2 interpolated the bands from 197 k-points that symmetry leaves distinct, and misses further points near the edges by about 1 meV.", "Each mass is that of one parabolic band with as many electrons and the same conductivity or Seebeck coefficient.", "The values without an axis are for grains of all orientations side by side. In so low a symmetry the axes are the conductivity's principal ones, which are found anew at each doping and temperature.", "While one sign of carrier conducts, the coefficient depends on how the relaxation time changes with energy, and not on its length. The second set of values has scattering in proportion to the density of states, which in doped crystals missed measurements by more, nearly always falling short, and sometimes had the wrong sign.", "The highest power factor is sought among the dopings of 10¹⁷ to 10²¹ per cm³ that give the coefficient the carriers' own sign, and leave the Fermi level within 0.5 eV of the gap.", "Doping only moves the Fermi level in the static crystal's bands, which is crude at 10²¹ per cm³. Phonon drag and polarons are left out, and whether the crystal can be so doped or so heated isn't calculated.", "The remaining notes are on the crystal's structure and ground state.", "The gap in r²SCAN is typically 20 to 30% too narrow, by our tests."], "caution": "Some of these results are doubtful; see the notes after them.", "structure": {"cell": {"a": 13.488, "b": 9.215, "c": 5.713, "beta": 105.82}, "sites": [["Sr", "4e", 0, 0.1867, 0.25], ["Ga", "8f", 0.1195, 0.4396, 0.7596], ["Ga", "8f", 0.1684, 0.0881, 0.797], ["O", "4e", 0, 0.4651, 0.25], ["O", "8f", 0.1162, 0.0455, 0.0528], ["O", "8f", 0.1205, 0.2576, 0.6466], ["O", "8f", 0.1887, 0.4375, 0.0947]], "relaxed_in": "r²SCAN", "starting_structure": "a measured one from the Crystallography Open Database"}, "values": {"net_doping_per_cm3": [1e+18, 1e+19, 1e+20, 1e+21], "seebeck_coefficient_microvolt_per_K": {"300 K": [-368, -181, -53, null], "600 K": [-457, -263, -99, null], "900 K": [-511, -315, -138, null]}, "seebeck_coefficient_with_scattering_by_density_of_states_microvolt_per_K": {"300 K": [-319, -140, -32, null], "600 K": [-409, -217, -66, null], "900 K": [-461, -266, -97, null]}, "seebeck_coefficient_by_axis_microvolt_per_K": {"best conducting": {"300 K": [-367, -180, -52, null], "600 K": [-457, -263, -99, null], "900 K": [-510, -314, -137, null]}, "second": {"300 K": [-368, -181, -53, null], "600 K": [-458, -263, -99, null], "900 K": [-511, -315, -137, null]}, "third": {"300 K": [-368, -181, -53, null], "600 K": [-458, -264, -100, null], "900 K": [-511, -315, -138, null]}}, "conductivity_over_relaxation_time_1e18_per_ohm_m_s": {"300 K": [0.074, 0.73, 6.9, null], "600 K": [0.072, 0.72, 6.8, null], "900 K": [0.07, 0.7, 6.7, null]}, "conductivity_over_relaxation_time_by_axis_1e18_per_ohm_m_s": {"best conducting": {"300 K": [0.076, 0.76, 7.1, null], "600 K": [0.074, 0.74, 7.0, null], "900 K": [0.072, 0.72, 6.9, null]}, "second": {"300 K": [0.073, 0.73, 6.9, null], "600 K": [0.071, 0.71, 6.8, null], "900 K": [0.069, 0.69, 6.6, null]}, "third": {"300 K": [0.072, 0.72, 6.8, null], "600 K": [0.07, 0.7, 6.7, null], "900 K": [0.069, 0.68, 6.6, null]}}, "fermi_level_above_the_conduction_band_bottom_eV": {"300 K": [-0.04, 0.03, 0.2, null], "600 K": [-0.14, -0.02, 0.19, null], "900 K": [-0.27, -0.08, 0.17, null]}, "conductivity_mass_in_electron_masses": {"300 K": [0.38, 0.38, 0.41, null], "600 K": [0.39, 0.39, 0.41, null], "900 K": [0.4, 0.4, 0.42, null]}, "seebeck_mass_in_electron_masses": {"300 K": [0.37, 0.38, 0.38, null], "600 K": [0.38, 0.38, 0.39, null], "900 K": [0.38, 0.38, 0.39, null]}, "highest_power_factor_over_relaxation_time_1e10_W_per_m_K2_s": {"300 K": 2.5, "600 K": 7.0, "900 K": 13}, "doping_at_that_power_factor_per_cm3": {"300 K": 2e+19, "600 K": 6e+19, "900 K": 1e+20}, "seebeck_coefficient_at_that_power_factor_microvolt_per_K": {"300 K": -130, "600 K": -131, "900 K": -135}, "gap_of_these_bands_eV": 4.36}, "ground_state": {"method": "r²SCAN", "program": "dft", "energy_above_hull_meV_per_atom": 4, "magnetic_order": "none"}, "notes_on_the_results": {"notes": ["The bands are r²SCAN's, corrected by a fit to HSE06's own levels at 36 k-points. Near the edges the fit misses a point that is left out of it by about 1 meV, on average.", "The bands have a gap of 4.36 eV, against a gap of 3.21 eV in r²SCAN with spin–orbit coupling.", "Within 0.3 eV of their bottom, the conduction bands have minima at Γ (one valley).", "A null Seebeck coefficient at one doping is where the Fermi level would lie over 0.5 eV beyond the gap, which wasn't calculated."], "on_the_method": {"known_error": "In our only tests with gaps over 1 eV in r²SCAN, on three oxides and TiCoSb, whose gaps reach 2.2 eV, it fell short of all 14 measured coefficients, typically by a third."}}, "run_times": {"this_property": ["r²SCAN+SOC single point with band energies, 5 runs (24 atoms, 32 k-points): from 18 s (bands at 6 k-points) to 59 s (bands at 72 k-points) on 16 vCPUs (AMD EPYC), summing to 3.6 min.", "Gaussian-process model of a hybrid's correction to the bands, 3 runs: 1 to 2 s each on 4 vCPUs (AMD EPYC), summing to 5 s.", "HSE06+SOC single point with band energies, 4 runs (24 atoms, 12 k-points, light settings): from 94 s (bands at 6 k-points) to 2.1 min (bands at 9 k-points) on 32 vCPUs (AMD EPYC), summing to 7.3 min.", "BoltzTraP2, band interpolation and Boltzmann transport (24 atoms, 15 bands, 197 irreducible k-points): 7 s on 4 vCPUs (AMD EPYC).", "BoltzTraP2, band interpolation and search for valleys (24 atoms, 15 bands, 197 irreducible k-points): 2 s on 4 vCPUs (AMD EPYC).", "Together these used 4.9 vCPU-hours."]}}